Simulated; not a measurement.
{"formula": "Sr2CuAu3As4", "space_group": "P-4m2", "property": "relaxed structure and formation energy", "method": {"name": "r²SCAN", "program": "dft", "known_error": "On compounds other than oxides and halides in our tests, it missed measured formation enthalpies by 0.06 eV per atom and volumes by 1.6% on average. Its competing phases and elements may have used any of our builds. Put on one zero, their energies agreed within 0.13 meV per atom in nine of ten, but about one magnetic run in fifty ended in another state."}, "notes": ["A learned potential took the relaxation's first steps, and DFT finished it. No distortion of lower symmetry was looked for, except any that an order of spins or orbitals brings, so the crystal may be unstable against one.", "The values with spin–orbit coupling rest on a further run, with no atom moved. All the others leave it out.", "The hull is built from a list of measured and predicted phases of these elements, in the same method. Most of those were relaxed by a learned potential and then loosely by DFT, which in a few left the potential's cell as it was.", "In our tests the cohesive energies of 22 transition metals missed by 0.4 eV per atom on average, and a compound carries its elements' errors in proportion.", "The states at the Fermi level are averaged over about 0.1 eV.", "A label such as Au1 counts that element's sites, in the structure's order.", "The formation energy is relative to fcc Sr (ferromagnetic in r²SCAN, unlike the real metal; the moments lower that metal by about 8 meV per Sr atom), fcc Cu, fcc Au and black As (not its usual form).", "Our list of phases has no other structure of this formula, so none was compared."], "structure": {"cell": {"a": 4.432, "c": 10.885}, "sites": [["Sr", "2g", 0, 0.5, 0.2414], ["Cu", "1a", 0, 0, 0], ["Au", "1b", 0.5, 0.5, 0], ["Au", "2g", 0, 0.5, 0.6398], ["As", "1c", 0.5, 0.5, 0.5], ["As", "1d", 0, 0, 0.5], ["As", "2g", 0, 0.5, 0.8719]], "relaxed_in": "r²SCAN", "before_relaxation": {"source": "a calculated one from the Alexandria database", "space_group": "P-4m2", "cell": {"a": 4.464, "c": 11.069}, "sites": [["Sr", "2g", 0, 0.5, 0.242], ["Cu", "1a", 0, 0, 0], ["Au", "1b", 0.5, 0.5, 0], ["Au", "2g", 0, 0.5, 0.6413], ["As", "1c", 0.5, 0.5, 0.5], ["As", "1d", 0, 0, 0.5], ["As", "2g", 0, 0.5, 0.872]]}}, "values": {"formation_energy_eV_per_atom": -0.555, "energy_above_hull_meV_per_atom": 97, "cohesive_energy_eV_per_atom": 3.48, "band_gap_eV": 0.0, "states_at_fermi_level_per_eV_per_atom": 0.33, "unenhanced_sommerfeld_coefficient_mJ_per_K2_per_mol_of_atoms": 0.77, "density_g_per_cm3": 8.77, "volume_Å3_per_atom": 21.39, "magnetic_order": "none", "formation_energy_with_spin_orbit_eV_per_atom": -0.564, "band_gap_with_spin_orbit_eV": 0.0, "states_at_fermi_level_with_spin_orbit_per_eV_per_atom": 0.33, "dimensions_of_bonding": 3, "is_polar": false, "nearest_neighbours_Å": {"Au–As": 2.53, "Cu–As": 2.62, "Sr–As": 3.37}, "neighbours": {"Sr": "8 As (4 at 3.37 and 4 at 3.58 Å), 6 Au (4 at 3.39 and 2 at 3.44 Å) and 2 Cu at 3.44 Å [1 more As at 4.02 Å]", "Cu": "4 As at 2.62 Å and 4 Au at 3.13 Å [CuAs₄ tetrahedron, angles 106 to 116°]", "Au1": "4 As at 2.62 Å and 4 Cu at 3.13 Å [AuAs₄ tetrahedron, angles 106 to 116°]", "Au2": "5 As (1 at 2.53 and 4 at 2.69 Å)", "As1 and As2": "4 Au at 2.69 Å and 4 Sr at 3.58 Å", "As3": "3 Au (1 at 2.53 and 2 at 2.62 Å), 2 Cu at 2.62 Å and 4 Sr at 3.37 Å"}, "lowest_mixture_of_other_formulas": [{"formula": "SrAuAs", "space_group": "P6_3/mmc", "share_of_atoms": 0.6, "formation_energy_eV_per_atom": -1.062, "structure_is_from": "the Materials Project"}, {"formula": "Au2As3", "space_group": "C2/m", "share_of_atoms": 0.175, "formation_energy_eV_per_atom": -0.048, "structure_is_by_analogy": true}, {"formula": "Cu3Au", "space_group": "Pm-3m", "share_of_atoms": 0.121, "formation_energy_eV_per_atom": -0.041, "structure_is_from": "the Materials Project"}, {"formula": "CuAs10", "space_group": "P-1", "share_of_atoms": 0.105, "formation_energy_eV_per_atom": -0.011, "structure_is_by_analogy": true}], "energy_above_that_mixture_meV_per_atom": 97}, "notes_on_the_results": {"notes": ["Through its 8 As, Sr shares faces with 4 Sr and 5 Au, edges with 4 Sr, 2 Cu and 2 Au, and corners with 4 Sr, 4 Cu and 8 Au. Through its 4 As, Cu shares edges with 4 Sr and 4 Au, and corners with 8 Sr, 4 Cu (Cu–As–Cu 116°) and 4 Au. Through its 4 As, Au1 shares edges with 4 Sr and 4 Cu, and corners with 8 Sr and 8 Au (Au–As–Au 116 to 122°). Through its 5 As, Au2 shares faces with 5 Sr, edges with 4 Au, and corners with 4 Sr, 2 Cu and 6 Au (Au–As–Au 111 to 122°).", "No lower state came from starting with parallel spins."]}, "run_times": {"relaxation_and_ground_state": ["The learned potential PET-MAD, first guess at the structure, which DFT may not use (10 atoms): 17 s on 4 vCPUs (Intel Xeon).", "r²SCAN single point, 5 runs (10 atoms): from 17 s (144 k-points, light settings) to 37 s (384 k-points) on 4 vCPUs (Intel Xeon), summing to 2.3 min.", "r²SCAN relaxation (10 atoms, 196 k-points, 4 steps): 18 s on 16 vCPUs (Intel Xeon).", "r²SCAN single point with band energies (10 atoms, 200 k-points, bands at 121 k-points): 22 s on 16 vCPUs (Intel Xeon).", "r²SCAN single point with density of states (10 atoms, 147 k-points, 1,176-point k-mesh for the density of states): 24 s on 16 vCPUs (Intel Xeon).", "r²SCAN+SOC single point with density of states (10 atoms, 147 k-points, 1,176-point k-mesh for the density of states): 76 s on 16 vCPUs (Intel Xeon).", "Together these used 48 vCPU-minutes."]}}